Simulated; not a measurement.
{"series": "Wet etching of Si(OH)₃–OC₂H₅, with 3 further water molecules", "what_changes": "the etchant", "about": "These values are gathered from the members' own records, and the series may have further members that aren't given here. A pair of members is compared in the methods that have both. The methods disagree on it if two put it in opposite orders, each by more than any stated margin, and it's otherwise too close to tell if one is within that margin. Signs are counted likewise. A percentage is null where the mean size is within the margin. Agreement between methods doesn't show that they're right.", "quantities": [{"quantity": "the free-energy barrier at 25 °C, in kJ/mol, as the largest rise from the separate reactants, their complex or an intermediate", "methods_and_checks": ["Each cluster is a free molecule, whose name gives the bond that breaks after a dash, or as atoms 1 and 2 of its SMILES, and one step's rate isn't a film's etch rate. The functionals' values are def2-TZVPD single points by PySCF 2.15.1, in SMD water unless another continuum is named, on B3LYP-D4's structures, which a learned potential proposed, and with B3LYP-D4's vibrations. Any CCSD(T) is Psi4 1.11's DLPNO, with MP2's correction to the basis limit and ωB97M-V's solvation. The separate reactants are the cluster alone, and the etchant with its waters, each at 1 mol/L but for water, which is pure. Every method's barrier is along the path whose top is the lowest found by ωB97M-V, though it may start from a minimum beside that path, and every method's highest free energy is on that same path, which needn't be the lowest by the other methods. These calculations missed their check against measurements. ωB97M-V's barriers are 13 kJ/mol (17%) off on average for molecules in water, and order 49 of 53 clearly different pairs rightly, but its differences are about as far off as the measured ones are large. Against films' etch rates it's 27 kJ/mol (30%) off for Si, Ge and their compounds, and 44 (54%) too low for metals' oxides. It orders only 24 of 35 clear pairs of films rightly, and wrongly makes nitride faster than silica in dilute HF, and Ge slower than Si in H₂O₂.", {"for": ["OH⁻", "H₃O⁺ (hydrolysis)", "water, helped by H₃PO₄"], "about": "Water's own path also runs in such a bath, so a barrier above water's doesn't mean that this etchant slows the step."}, {"for": ["H₃O⁺ (hydrolysis)"], "about": "H₃O⁺ has to stay beside the bond, and one of its own few waters attacks, so its barrier is probably higher than in a bath. "}, {"for": ["HF with H₃O⁺"], "about": "The etchant's parts start together, and the cost of bringing them together from a dilute bath is left out."}], "members": [{"member": "water", "note": "Associative.", "ωB97M-V": 94.0, "PBE0-D3(BJ)": 89.7, "r²SCAN-D4": 80.3, "LC-ωPBE-D3(BJ)": 93.7, "ωB97M-V in C-PCM": 102.5}, {"member": "OH⁻", "note": "Associative.", "ωB97M-V": 48.3, "PBE0-D3(BJ)": 52.9, "r²SCAN-D4": 49.3, "LC-ωPBE-D3(BJ)": 50.0, "CCSD(T)": 51.5, "ωB97M-V in C-PCM": 48.7}, {"member": "H₃O⁺ (hydrolysis)", "note": "Associative.", "PBE0-D3(BJ)": 69.2, "r²SCAN-D4": 63.5, "LC-ωPBE-D3(BJ)": 71.4, "ωB97M-V in C-PCM": 66.9}, {"member": "HF", "note": "Associative.", "ωB97M-V": 65.4, "PBE0-D3(BJ)": 67.8, "r²SCAN-D4": 58.4, "LC-ωPBE-D3(BJ)": 70.4, "CCSD(T)": 73.8, "ωB97M-V in C-PCM": 71.4}, {"member": "F⁻", "note": "Associative.", "ωB97M-V": 74.6, "PBE0-D3(BJ)": 72.5, "r²SCAN-D4": 62.4, "LC-ωPBE-D3(BJ)": 82.8, "CCSD(T)": 77.8, "ωB97M-V in C-PCM": 66.4}, {"member": "HF₂⁻", "note": "Associative.", "ωB97M-V": 56.7, "PBE0-D3(BJ)": 59.0, "r²SCAN-D4": 51.6, "LC-ωPBE-D3(BJ)": 63.8, "ωB97M-V in C-PCM": 53.0}, {"member": "HF with H₃O⁺", "note": "Associative. Its zero leaves out the coming together of HF and H₃O⁺ from a dilute bath, whose free energy is +21 kJ/mol by ωB97M-V at 1 mol/L, from three waters round each.", "ωB97M-V": 59.7, "PBE0-D3(BJ)": 63.5, "r²SCAN-D4": 55.1, "LC-ωPBE-D3(BJ)": 64.7, "ωB97M-V in C-PCM": 65.2}, {"member": "H₃PO₄", "note": "Associative.", "ωB97M-V": 63.7, "PBE0-D3(BJ)": 56.4, "r²SCAN-D4": 50.9, "LC-ωPBE-D3(BJ)": 59.3, "ωB97M-V in C-PCM": 62.0}, {"member": "water, helped by H₃PO₄", "note": "Associative.", "ωB97M-V": 66.3, "PBE0-D3(BJ)": 67.3, "r²SCAN-D4": 60.7, "LC-ωPBE-D3(BJ)": 68.5, "ωB97M-V in C-PCM": 71.3}]}, {"quantity": "the path's highest free energy above the separate reactants at 25 °C, in kJ/mol", "methods_and_checks": ["Each cluster is a free molecule, whose name gives the bond that breaks after a dash, or as atoms 1 and 2 of its SMILES, and one step's rate isn't a film's etch rate. The functionals' values are def2-TZVPD single points by PySCF 2.15.1, in SMD water unless another continuum is named, on B3LYP-D4's structures, which a learned potential proposed, and with B3LYP-D4's vibrations. Any CCSD(T) is Psi4 1.11's DLPNO, with MP2's correction to the basis limit and ωB97M-V's solvation. The separate reactants are the cluster alone, and the etchant with its waters, each at 1 mol/L but for water, which is pure. Every method's barrier is along the path whose top is the lowest found by ωB97M-V, though it may start from a minimum beside that path, and every method's highest free energy is on that same path, which needn't be the lowest by the other methods. These calculations missed their check against measurements. ωB97M-V's barriers are 13 kJ/mol (17%) off on average for molecules in water, and order 49 of 53 clearly different pairs rightly, but its differences are about as far off as the measured ones are large. Against films' etch rates it's 27 kJ/mol (30%) off for Si, Ge and their compounds, and 44 (54%) too low for metals' oxides. It orders only 24 of 35 clear pairs of films rightly, and wrongly makes nitride faster than silica in dilute HF, and Ge slower than Si in H₂O₂.", {"for": ["OH⁻", "H₃O⁺ (hydrolysis)", "water, helped by H₃PO₄"], "about": "Water's own path also runs in such a bath, so a barrier above water's doesn't mean that this etchant slows the step."}, {"for": ["H₃O⁺ (hydrolysis)"], "about": "H₃O⁺ has to stay beside the bond, and one of its own few waters attacks, so its barrier is probably higher than in a bath. "}, {"for": ["HF with H₃O⁺"], "about": "The etchant's parts start together, and the cost of bringing them together from a dilute bath is left out."}], "members": [{"member": "water", "ωB97M-V": 94.0, "PBE0-D3(BJ)": 89.7, "r²SCAN-D4": 80.3, "LC-ωPBE-D3(BJ)": 93.7, "ωB97M-V in C-PCM": 102.5}, {"member": "OH⁻", "ωB97M-V": 39.1, "PBE0-D3(BJ)": 44.4, "r²SCAN-D4": 34.9, "LC-ωPBE-D3(BJ)": 48.9, "CCSD(T)": 43.3, "ωB97M-V in C-PCM": 36.7}, {"member": "H₃O⁺ (hydrolysis)", "PBE0-D3(BJ)": 69.2, "r²SCAN-D4": 63.5, "LC-ωPBE-D3(BJ)": 71.4, "ωB97M-V in C-PCM": 66.9}, {"member": "HF", "ωB97M-V": 65.4, "PBE0-D3(BJ)": 67.8, "r²SCAN-D4": 58.4, "LC-ωPBE-D3(BJ)": 70.4, "CCSD(T)": 73.8, "ωB97M-V in C-PCM": 71.4}, {"member": "F⁻", "ωB97M-V": 74.6, "PBE0-D3(BJ)": 72.5, "r²SCAN-D4": 62.4, "LC-ωPBE-D3(BJ)": 82.8, "CCSD(T)": 77.8, "ωB97M-V in C-PCM": 66.4}, {"member": "HF₂⁻", "ωB97M-V": 56.7, "PBE0-D3(BJ)": 59.0, "r²SCAN-D4": 51.6, "LC-ωPBE-D3(BJ)": 63.8, "ωB97M-V in C-PCM": 53.0}, {"member": "HF with H₃O⁺", "ωB97M-V": 59.7, "PBE0-D3(BJ)": 63.5, "r²SCAN-D4": 55.1, "LC-ωPBE-D3(BJ)": 64.7, "ωB97M-V in C-PCM": 65.2}, {"member": "H₃PO₄", "ωB97M-V": 63.7, "PBE0-D3(BJ)": 56.4, "r²SCAN-D4": 50.9, "LC-ωPBE-D3(BJ)": 59.3, "ωB97M-V in C-PCM": 62.0}, {"member": "water, helped by H₃PO₄", "ωB97M-V": 66.3, "PBE0-D3(BJ)": 67.3, "r²SCAN-D4": 60.7, "LC-ωPBE-D3(BJ)": 68.5, "ωB97M-V in C-PCM": 71.3}]}, {"quantity": "the free energy of the whole reaction with the neutral reagent, between separate molecules with no explicit water at 25 °C, in kJ/mol", "methods_and_checks": ["Each cluster is a free molecule, whose name gives the bond that breaks after a dash, or as atoms 1 and 2 of its SMILES, and one step's rate isn't a film's etch rate. The functionals' values are def2-TZVPD single points by PySCF 2.15.1, in SMD water unless another continuum is named, on B3LYP-D4's structures, which a learned potential proposed, and with B3LYP-D4's vibrations. Any CCSD(T) is Psi4 1.11's DLPNO, with MP2's correction to the basis limit and ωB97M-V's solvation. The separate reactants are the cluster alone, and the etchant with its waters, each at 1 mol/L but for water, which is pure.", "Against eight measured equilibria, ωB97M-V's net reactions are 28 kJ/mol (109%) too favourable for the four in which HF replaces a borate's OH, and 6 (47%) off on average for the rest.", {"for": ["HF"], "about": "Against the NBS tables (Wagman et al., J. Phys. Chem. Ref. Data 11, Suppl. 2, 1982), ωB97M-V in SMD hydrates a lone HF 14 kJ/mol (43%) too weakly, and a water 4 kJ/mol (16%) too strongly, which by itself makes the side with HF too high."}], "members": [{"member": "water", "ωB97M-V": -9.4, "PBE0-D3(BJ)": -10.3, "r²SCAN-D4": -10.3, "LC-ωPBE-D3(BJ)": -8.9, "CCSD(T)": -8.7, "ωB97M-V in C-PCM": -9.5}, {"member": "HF", "ωB97M-V": -43.5, "PBE0-D3(BJ)": -43.2, "r²SCAN-D4": -46.6, "LC-ωPBE-D3(BJ)": -41.9, "CCSD(T)": -43.8, "ωB97M-V in C-PCM": -41.3}, {"member": "H₃PO₄", "ωB97M-V": -2.0, "PBE0-D3(BJ)": -3.3, "r²SCAN-D4": -2.0, "LC-ωPBE-D3(BJ)": -3.3, "CCSD(T)": -2.9, "ωB97M-V in C-PCM": -3.9}], "agreement": {"margin": 4.0, "all methods": {"on_each_member's_sign": {"agree": 2, "disagree": 0, "too_close_to_tell": 1}, "on_each_pair's_order": {"agree": 3, "disagree": 0}}, "PBE0-D3(BJ) against ωB97M-V": {"on_each_member's_sign": {"agree": 2, "disagree": 0, "too_close_to_tell": 1}, "on_each_pair's_order": {"agree": 3, "disagree": 0}, "mean_difference": -0.633, "mean_absolute_difference_as_percent_of_the_mean_size": 4.6, "mean_absolute_difference_in_changes_between_members_as_percent_of_their_mean_size": 3.9}, "r²SCAN-D4 against ωB97M-V": {"on_each_member's_sign": {"agree": 2, "disagree": 0, "too_close_to_tell": 1}, "on_each_pair's_order": {"agree": 3, "disagree": 0}, "mean_difference": -1.33, "mean_absolute_difference_as_percent_of_the_mean_size": 7.3, "mean_absolute_difference_in_changes_between_members_as_percent_of_their_mean_size": 7.5}, "LC-ωPBE-D3(BJ) against ωB97M-V": {"on_each_member's_sign": {"agree": 2, "disagree": 0, "too_close_to_tell": 1}, "on_each_pair's_order": {"agree": 3, "disagree": 0}, "mean_difference": 0.267, "mean_absolute_difference_as_percent_of_the_mean_size": 6.2, "mean_absolute_difference_in_changes_between_members_as_percent_of_their_mean_size": 7.0}, "CCSD(T) against ωB97M-V": {"on_each_member's_sign": {"agree": 2, "disagree": 0, "too_close_to_tell": 1}, "on_each_pair's_order": {"agree": 3, "disagree": 0}, "mean_difference": -0.167, "mean_absolute_difference_as_percent_of_the_mean_size": 3.5, "mean_absolute_difference_in_changes_between_members_as_percent_of_their_mean_size": 3.9}, "ωB97M-V in C-PCM against ωB97M-V": {"on_each_member's_sign": {"agree": 2, "disagree": 0, "too_close_to_tell": 1}, "on_each_pair's_order": {"agree": 3, "disagree": 0}, "mean_difference": 0.0667, "mean_absolute_difference_as_percent_of_the_mean_size": 7.7, "mean_absolute_difference_in_changes_between_members_as_percent_of_their_mean_size": 9.9}}}]}